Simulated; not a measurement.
{"material": "Ga(010) on TiSi₂(111) (C49 structure)", "family": "metal films on silicides and a germanide", "design": {"metal": "Ga(010)", "substrate": "C49-TiSi2(111)"}, "interface": "Ga(010) on TiSi₂(111) (C49 structure)", "metal_structure": "α-gallium", "model": "A clean film on a clean face, at 0 K. It is strained to a common cell with at least six of its atoms to a layer, and never to a smaller one or a multiple of that, even where the two lattices match, so it usually meets the face at many different sites. The work of adhesion is the work to part them, or twice the metal's surface energy if that is less. The contact angle follows from it by the Young–Dupré equation.", "method": "r²SCAN+rVV10 with PAW at 450 eV, in the DFT code. The learned potential PET-MAD searched for the face's reconstruction and the film's placing, and DFT relaxed the lowest that it found, with the ceramic's lower half held and the film's outer layers rigid. There is no dipole correction. Each material's crystal and surface energy, and an insulator's band edges, were calculated once beforehand, and aren't among this design's timed runs.", "check_against_measurements": {"summary": "No measurement of wetting was found for these crystals, so the values are unchecked. On insulating oxides and halides, the same method's changes were 0.73 J/m² off, against 0.84 for predicting none.", "properties": {}}, "caution": "Some of these results are doubtful; see the notes after them.", "work_of_adhesion_J_per_m2": 1.71, "work_to_part_J_per_m2": 1.71, "work_to_part_before_sides_relax_J_per_m2": 2.22, "work_to_part_by_PET_MAD_J_per_m2": 1.6, "given_back_as_sides_relax_J_per_m2": {"film": 0.4, "ceramic": 0.11}, "contact_angle_degrees": 73, "metal_surface_energy_J_per_m2": 1.32, "ceramic_surface_energy_mean_of_both_faces_J_per_m2": 1.95, "first_layer_above_highest_ceramic_atom_angstrom": 1.67, "first_layer_to_nearest_ceramic_atom": {"Ga–Si": {"least_angstrom": 2.42, "mean_angstrom": 2.55, "film_atoms": 14, "film_atoms_near_the_least": 13, "near_means_within_angstrom": 0.35}, "Ga–Ti": {"least_angstrom": 2.58, "mean_angstrom": 3.24, "film_atoms": 14, "film_atoms_near_the_least": 8, "near_means_within_angstrom": 0.35}}, "in_the_top_angstrom_of_a_cell_of_the_bare_face": "3 Si and 1 Ti", "area_angstrom2": 137.2, "film_principal_strains": [0.0091, -0.0301], "angle_as_laid_between_film_shortest_in_plane_bond_and_face_shortest_repeat_degrees": 6.7, "k_mesh": [3, 2, 1], "crystals": ["TiSi₂ is indexed in Cmcm, with a = 3.521 Å, b = 13.469 Å, c = 3.562 Å, as DFT relaxed it. It started from the Materials Project's entry mp-1077503, which PET-MAD relaxed first.", "Ga is indexed in Cmce, with a = 4.461 Å, b = 7.564 Å, c = 4.491 Å, as DFT relaxed it."], "structure_relaxed_by_PET_MAD": {"cell_angstrom": [[1.781, 9.859, 0.0], [-13.922, 0.0, 0.0], [0.0, 0.0, 31.205]], "elements": ["Si", "Si", "Si", "Si", "Ti", "Ti", "Ti", "Ti", "Ti", "Ti", "Ti", "Ti", "Si", "Si", "Si", "Si", "Si", "Si", "Si", "Si", "Si", "Si", "Si", "Si", "Si", "Si", "Si", "Si", "Ti", "Ti", "Ti", "Ti", "Ti", "Ti", "Ti", "Ti", "Si", "Si", "Si", "Si", "Si", "Si", "Si", "Si", "Si", "Si", "Si", "Si", "Si", "Si", "Si", "Si", "Ti", "Ti", "Ti", "Ti", "Ti", "Ti", "Ti", "Ti", "Si", "Si", "Si", "Si", "Si", "Si", "Si", "Si", "Si", "Si", "Si", "Si", "Si", "Si", "Si", "Si", "Ti", "Ti", "Ti", "Ti", "Ti", "Ti", "Ti", "Ti", "Si", "Si", "Si", "Si", "Si", "Si", "Si", "Si", "Si", "Si", "Si", "Si", "Ga", "Ga", "Ga", "Ga", "Ga", "Ga", "Ga", "Ga", "Ga", "Ga", "Ga", "Ga", "Ga", "Ga", "Ga", "Ga", "Ga", "Ga", "Ga", "Ga", "Ga", "Ga", "Ga", "Ga", "Ga", "Ga", "Ga", "Ga", "Ga", "Ga", "Ga", "Ga", "Ga", "Ga", "Ga", "Ga", "Ga", "Ga", "Ga", "Ga", "Ga", "Ga", "Ga", "Ga", "Ga", "Ga", "Ga", "Ga", "Ga", "Ga", "Ga", "Ga", "Ga", "Ga", "Ga", "Ga", "Ga", "Ga", "Ga", "Ga", "Ga", "Ga", "Ga", "Ga", "Ga", "Ga", "Ga", "Ga", "Ga", "Ga", "Ga", "Ga", "Ga", "Ga", "Ga", "Ga", "Ga", "Ga", "Ga", "Ga", "Ga", "Ga", "Ga", "Ga"], "positions_angstrom": [[-6.299, 2.991, 5.5], [-13.26, 2.991, 5.5], [-5.408, 7.92, 5.5], [-12.369, 7.92, 5.5], [-0.333, 0.614, 5.846], [-7.294, 0.614, 5.846], [0.557, 5.543, 5.846], [-6.404, 5.543, 5.846], [-3.916, 3.774, 6.572], [-10.877, 3.774, 6.572], [-3.026, 8.703, 6.572], [-9.987, 8.703, 6.572], [-4.792, 1.391, 6.356], [-11.753, 1.391, 6.356], [-3.902, 6.321, 6.356], [-10.863, 6.321, 6.356], [-1.493, 4.621, 7.154], [-8.454, 4.621, 7.154], [-0.602, 9.551, 7.154], [-7.563, 9.551, 7.154], [-1.939, 2.167, 7.19], [-8.9, 2.167, 7.19], [-1.049, 7.096, 7.19], [-8.01, 7.096, 7.19], [-6.308, 0.433, 8.098], [-13.269, 0.433, 8.098], [-5.417, 5.363, 8.098], [-12.378, 5.363, 8.098], [0.478, 2.98, 8.179], [-6.482, 2.98, 8.179], [1.369, 7.91, 8.179], [-5.592, 7.91, 8.179], [-3.852, 1.244, 8.912], [-10.812, 1.244, 8.912], [-2.961, 6.174, 8.912], [-9.922, 6.174, 8.912], [-3.904, 3.794, 9.05], [-10.864, 3.794, 9.05], [-3.013, 8.723, 9.05], [-9.974, 8.723, 9.05], [-1.472, 2.079, 9.744], [-8.432, 2.079, 9.744], [-0.581, 7.008, 9.744], [-7.542, 7.008, 9.744], [-1.036, 4.545, 9.746], [-7.997, 4.545, 9.746], [-0.145, 9.475, 9.746], [-7.106, 9.475, 9.746], [-5.511, 2.819, 10.517], [-12.474, 2.826, 10.557], [-4.629, 7.753, 10.516], [-11.592, 7.755, 10.514], [-6.501, 0.454, 10.666], [-13.466, 0.459, 10.678], [-5.623, 5.384, 10.669], [-12.591, 5.384, 10.672], [-2.946, 3.607, 11.388], [-9.916, 3.599, 11.389], [-2.064, 8.541, 11.394], [-9.02, 8.539, 11.401], [-4.038, 1.238, 11.503], [-11.001, 1.237, 11.521], [-3.158, 6.161, 11.477], [-10.142, 6.155, 11.483], [-0.607, 4.461, 12.237], [-7.572, 4.452, 12.188], [0.298, 9.396, 12.195], [-6.642, 9.387, 12.205], [-1.047, 2.008, 12.226], [-8.003, 2.002, 12.202], [-0.166, 6.93, 12.185], [-7.111, 6.936, 12.21], [-5.545, 0.288, 13.244], [-12.541, 0.292, 13.242], [-4.707, 5.229, 13.205], [-11.73, 5.261, 13.238], [-5.615, 2.854, 13.028], [-12.598, 2.862, 13.152], [-4.708, 7.764, 13.028], [-11.7, 7.778, 13.017], [-2.947, 1.061, 13.782], [-9.866, 1.068, 13.791], [-2.113, 5.988, 13.732], [-9.053, 5.991, 13.698], [-3.246, 3.594, 14.078], [-10.209, 3.615, 14.038], [-2.108, 8.502, 14.124], [-9.191, 8.524, 14.103], [-0.524, 1.881, 14.632], [-7.392, 1.845, 14.581], [0.323, 6.88, 14.626], [-6.545, 6.857, 14.644], [-0.16, 4.486, 14.668], [-6.972, 4.51, 14.57], [0.884, 9.328, 14.623], [-6.053, 9.34, 14.649], [-1.932, 17.016, 15.692], [-4.735, 9.67, 16.723], [-8.642, 9.62, 16.273], [-13.127, 6.737, 17.013], [-7.316, 14.694, 16.056], [-10.472, 12.332, 16.172], [-14.616, 11.964, 16.264], [-2.02, 9.74, 16.279], [-4.854, 13.041, 16.693], [-7.699, 12.068, 16.221], [-12.734, 9.601, 17.056], [-7.16, 6.805, 17.001], [-8.912, 16.894, 15.636], [-14.514, 14.754, 16.188], [-3.874, 14.864, 18.178], [-6.967, 9.072, 18.124], [-11.062, 7.851, 18.118], [-15.334, 6.052, 18.183], [-8.76, 13.65, 18.032], [-12.668, 12.013, 18.046], [-3.172, 11.143, 18.142], [-4.729, 7.391, 18.048], [-6.222, 11.507, 18.229], [-10.38, 10.355, 18.058], [-14.804, 8.58, 18.205], [-7.486, 15.965, 18.225], [-11.384, 14.22, 17.992], [-1.842, 13.377, 18.076], [-4.192, 7.637, 20.498], [-5.417, 11.862, 20.498], [-9.649, 10.454, 20.498], [-13.881, 9.046, 20.498], [-8.424, 6.229, 20.498], [-10.875, 14.679, 20.498], [-1.185, 13.271, 20.498], [-0.401, 15.848, 20.498], [-3.408, 10.215, 20.498], [-7.64, 8.806, 20.498], [-11.872, 7.398, 20.498], [-4.633, 14.44, 20.498], [-8.866, 13.031, 20.498], [-13.098, 11.623, 20.498], [-6.308, 6.933, 21.923], [-7.533, 11.158, 21.923], [-11.765, 9.75, 21.923], [-2.076, 8.341, 21.923], [-8.759, 15.383, 21.923], [-12.991, 13.975, 21.923], [-3.301, 12.566, 21.923], [-2.517, 15.144, 21.923], [-5.524, 9.51, 21.923], [-9.756, 8.102, 21.923], [-13.988, 6.694, 21.923], [-6.75, 13.736, 21.923], [-10.982, 12.327, 21.923], [-1.292, 10.919, 21.923], [-1.798, 15.383, 24.28], [-4.804, 9.75, 24.28], [-9.037, 8.342, 24.28], [-13.269, 6.933, 24.28], [-6.03, 13.975, 24.28], [-10.262, 12.567, 24.28], [-14.494, 11.158, 24.28], [-2.795, 8.102, 24.28], [-4.021, 12.327, 24.28], [-8.253, 10.919, 24.28], [-12.485, 9.51, 24.28], [-7.028, 6.694, 24.28], [-9.478, 15.144, 24.28], [-13.71, 13.735, 24.28], [-3.914, 14.679, 25.705], [-6.921, 9.046, 25.705], [-11.153, 7.637, 25.705], [-15.385, 6.229, 25.705], [-8.146, 13.271, 25.705], [-12.378, 11.862, 25.705], [-2.688, 10.454, 25.705], [-4.911, 7.398, 25.705], [-6.137, 11.623, 25.705], [-10.369, 10.214, 25.705], [-14.601, 8.806, 25.705], [-7.362, 15.848, 25.705], [-11.594, 14.44, 25.705], [-1.905, 13.031, 25.705]]}, "structure_relaxed_by_DFT": {"cell_angstrom": [[1.781, 9.859, 0.0], [-13.922, 0.0, 0.0], [0.0, 0.0, 31.205]], "elements": ["Si", "Si", "Si", "Si", "Ti", "Ti", "Ti", "Ti", "Ti", "Ti", "Ti", "Ti", "Si", "Si", "Si", "Si", "Si", "Si", "Si", "Si", "Si", "Si", "Si", "Si", "Si", "Si", "Si", "Si", "Ti", "Ti", "Ti", "Ti", "Ti", "Ti", "Ti", "Ti", "Si", "Si", "Si", "Si", "Si", "Si", "Si", "Si", "Si", "Si", "Si", "Si", "Si", "Si", "Si", "Si", "Ti", "Ti", "Ti", "Ti", "Ti", "Ti", "Ti", "Ti", "Si", "Si", "Si", "Si", "Si", "Si", "Si", "Si", "Si", "Si", "Si", "Si", "Si", "Si", "Si", "Si", "Ti", "Ti", "Ti", "Ti", "Ti", "Ti", "Ti", "Ti", "Si", "Si", "Si", "Si", "Si", "Si", "Si", "Si", "Si", "Si", "Si", "Si", "Ga", "Ga", "Ga", "Ga", "Ga", "Ga", "Ga", "Ga", "Ga", "Ga", "Ga", "Ga", "Ga", "Ga", "Ga", "Ga", "Ga", "Ga", "Ga", "Ga", "Ga", "Ga", "Ga", "Ga", "Ga", "Ga", "Ga", "Ga", "Ga", "Ga", "Ga", "Ga", "Ga", "Ga", "Ga", "Ga", "Ga", "Ga", "Ga", "Ga", "Ga", "Ga", "Ga", "Ga", "Ga", "Ga", "Ga", "Ga", "Ga", "Ga", "Ga", "Ga", "Ga", "Ga", "Ga", "Ga", "Ga", "Ga", "Ga", "Ga", "Ga", "Ga", "Ga", "Ga", "Ga", "Ga", "Ga", "Ga", "Ga", "Ga", "Ga", "Ga", "Ga", "Ga", "Ga", "Ga", "Ga", "Ga", "Ga", "Ga", "Ga", "Ga", "Ga", "Ga"], "positions_angstrom": [[-6.299, 2.991, 5.5], [-13.26, 2.991, 5.5], [-5.408, 7.92, 5.5], [-12.369, 7.92, 5.5], [-0.333, 0.614, 5.846], [-7.294, 0.614, 5.846], [0.557, 5.543, 5.846], [-6.404, 5.543, 5.846], [-3.916, 3.774, 6.572], [-10.877, 3.774, 6.572], [-3.026, 8.703, 6.572], [-9.987, 8.703, 6.572], [-4.792, 1.391, 6.356], [-11.753, 1.391, 6.356], [-3.902, 6.321, 6.356], [-10.863, 6.321, 6.356], [-1.493, 4.621, 7.154], [-8.454, 4.621, 7.154], [-0.602, 9.551, 7.154], [-7.563, 9.551, 7.154], [-1.939, 2.167, 7.19], [-8.9, 2.167, 7.19], [-1.049, 7.096, 7.19], [-8.01, 7.096, 7.19], [-6.308, 0.433, 8.098], [-13.269, 0.433, 8.098], [-5.417, 5.363, 8.098], [-12.378, 5.363, 8.098], [0.478, 2.98, 8.179], [-6.482, 2.98, 8.179], [1.369, 7.91, 8.179], [-5.592, 7.91, 8.179], [-3.852, 1.244, 8.912], [-10.812, 1.244, 8.912], [-2.961, 6.174, 8.912], [-9.922, 6.174, 8.912], [-3.904, 3.794, 9.05], [-10.864, 3.794, 9.05], [-3.013, 8.723, 9.05], [-9.974, 8.723, 9.05], [-1.472, 2.079, 9.744], [-8.432, 2.079, 9.744], [-0.581, 7.008, 9.744], [-7.542, 7.008, 9.744], [-1.036, 4.545, 9.746], [-7.997, 4.545, 9.746], [-0.145, 9.475, 9.746], [-7.106, 9.475, 9.746], [-5.49, 2.804, 10.528], [-12.445, 2.81, 10.575], [-4.606, 7.74, 10.526], [-11.572, 7.743, 10.528], [-6.487, 0.436, 10.652], [-13.454, 0.436, 10.666], [-5.614, 5.362, 10.663], [-12.583, 5.362, 10.67], [-2.95, 3.597, 11.396], [-9.918, 3.594, 11.402], [-2.065, 8.537, 11.414], [-9.014, 8.53, 11.423], [-4.02, 1.23, 11.514], [-10.975, 1.223, 11.529], [-3.141, 6.148, 11.484], [-10.134, 6.147, 11.496], [-0.595, 4.437, 12.247], [-7.554, 4.436, 12.189], [0.32, 9.378, 12.192], [-6.612, 9.369, 12.199], [-1.029, 1.989, 12.228], [-7.983, 1.986, 12.199], [-0.149, 6.915, 12.18], [-7.083, 6.924, 12.206], [-5.477, 0.254, 13.232], [-12.476, 0.266, 13.225], [-4.672, 5.221, 13.19], [-11.679, 5.243, 13.238], [-5.6, 2.835, 13.064], [-12.584, 2.834, 13.203], [-4.675, 7.746, 13.049], [-11.686, 7.762, 13.054], [-2.923, 1.041, 13.798], [-9.831, 1.032, 13.801], [-2.109, 5.95, 13.743], [-9.033, 5.971, 13.71], [-3.266, 3.58, 14.102], [-10.179, 3.593, 14.046], [-2.012, 8.483, 14.14], [-9.154, 8.519, 14.122], [-0.537, 1.866, 14.664], [-7.376, 1.799, 14.579], [0.297, 6.859, 14.644], [-6.522, 6.84, 14.651], [-0.157, 4.451, 14.711], [-6.974, 4.495, 14.593], [0.859, 9.288, 14.639], [-6.032, 9.295, 14.668], [-1.86, 17.004, 15.702], [-4.692, 9.628, 16.737], [-8.659, 9.664, 16.289], [-13.13, 6.672, 17.006], [-7.332, 14.718, 16.035], [-10.394, 12.245, 16.163], [-14.61, 11.922, 16.31], [-2.021, 9.725, 16.29], [-4.709, 13.02, 16.659], [-7.617, 12.062, 16.197], [-12.701, 9.551, 17.061], [-7.101, 6.88, 17.008], [-8.877, 16.889, 15.64], [-14.478, 14.713, 16.178], [-3.84, 14.897, 18.174], [-6.93, 9.117, 18.132], [-11.073, 7.777, 18.11], [-15.337, 6.006, 18.189], [-8.691, 13.6, 18.024], [-12.587, 11.945, 18.037], [-3.155, 11.157, 18.143], [-4.657, 7.393, 18.058], [-6.131, 11.526, 18.205], [-10.381, 10.277, 18.093], [-14.802, 8.528, 18.21], [-7.413, 15.966, 18.194], [-11.339, 14.163, 17.953], [-1.805, 13.389, 18.082], [-4.195, 7.646, 20.506], [-5.42, 11.871, 20.506], [-9.652, 10.463, 20.506], [-13.885, 9.054, 20.506], [-8.427, 6.238, 20.506], [-10.878, 14.688, 20.506], [-1.188, 13.28, 20.506], [-0.404, 15.857, 20.506], [-3.411, 10.223, 20.506], [-7.643, 8.815, 20.506], [-11.876, 7.407, 20.506], [-4.637, 14.448, 20.506], [-8.869, 13.04, 20.506], [-13.101, 11.632, 20.506], [-6.311, 6.942, 21.931], [-7.536, 11.167, 21.931], [-11.769, 9.759, 21.931], [-2.079, 8.35, 21.931], [-8.762, 15.392, 21.931], [-12.994, 13.984, 21.931], [-3.304, 12.575, 21.931], [-2.52, 15.153, 21.931], [-5.527, 9.519, 21.931], [-9.759, 8.111, 21.931], [-13.992, 6.702, 21.931], [-6.753, 13.744, 21.931], [-10.985, 12.336, 21.931], [-1.295, 10.928, 21.931], [-1.801, 15.392, 24.288], [-4.808, 9.759, 24.288], [-9.04, 8.35, 24.288], [-13.272, 6.942, 24.288], [-6.033, 13.984, 24.288], [-10.265, 12.575, 24.288], [-14.497, 11.167, 24.288], [-2.799, 8.111, 24.288], [-4.024, 12.336, 24.288], [-8.256, 10.928, 24.288], [-12.488, 9.519, 24.288], [-7.031, 6.702, 24.288], [-9.481, 15.153, 24.288], [-13.714, 13.744, 24.288], [-3.917, 14.688, 25.713], [-6.924, 9.054, 25.713], [-11.156, 7.646, 25.713], [-15.388, 6.238, 25.713], [-8.149, 13.28, 25.713], [-12.381, 11.871, 25.713], [-2.692, 10.463, 25.713], [-4.915, 7.407, 25.713], [-6.14, 11.632, 25.713], [-10.372, 10.223, 25.713], [-14.604, 8.815, 25.713], [-7.365, 15.857, 25.713], [-11.598, 14.448, 25.713], [-1.908, 13.04, 25.713]]}, "notes_on_the_results": {"warnings": ["The first layer's atoms have moved sideways against one another by 0.9 Å in rms, so that layer has turned or rearranged under the rest of the film, and the results are for that structure. In PET-MAD this placing takes 1.60 J/m² to part, against a median of 1.54 for all 16.", "Ga(010) is a costly face of α-Ga (1.32 J/m², against 0.75 for (100) by the same method), so it overstates how strongly gallium can hold."]}, "run_times": ["search of a film's placings with PET-MAD (180 atoms): 199 s on 16 vCPUs (Intel Xeon).", "r²SCAN+rVV10 relaxation of a slab, 6 runs (84 to 180 atoms): 97 to 2,379 s each on 16 vCPUs (AMD EPYC, Intel Xeon)."]}